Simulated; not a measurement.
{"formula": "BaSrInGa", "space_group": "Amm2", "property": "orbital make-up of the electronic states", "method": {"name": "r²SCAN, with Löwdin's projections of the states", "program": "our DFT code", "known_error": "In our tests on 61 crystals, our DFT code and VASP agreed within 0.05 eV on a centre and 1 point on a share nine times in ten, but another choice of orbitals often changes a share by 10 to 60% of itself, and typically moves a centre by 0.1 eV, or by 0.3 for an early metal's d and 0.7 for a metal's p."}, "notes": ["Our DFT code projects the states on free atoms' orbitals, made orthogonal by Löwdin's method, and our own script averages over energy, so counts and shares are approximate.", "A shell's centre is the mean energy of the middle 80% of its filled states, over all its element's atoms, and its marks are the means around their 10% and 90% points. Its count includes its share of the bonds, so a formally empty shell has one too.", "Energies are from the Fermi level, and states are counted down to −17 eV. A shell may have gaps between its marks, so its centre is a mean and needn't be a level. Weight in a distant band can pull a mark far out, and the centre too.", "Densities of states are of both spins, and are converged to about 5%, except beside narrow peaks and in dips. Those at the Fermi level are averaged over about 0.1 eV, so beside a steep edge they take in its tail.", "The rest of the states lies in shells that aren't named, such as most elements' outer s, or in no orbital, as between the atoms. Most metals' empty p shells aren't projected on, so their neighbours' counts and shares take in part of that weight.", "The empty d shells of Ba and Sr are projected on for the shares, and not for the counts.", "The d shells of Ba and Sr are wide enough to take in part of the neighbours' states, so their weight at the Fermi level can be too high.", "These states are calculated without spin–orbit coupling, which would split Ba 5p and In 5p."], "values": {"filled_shells": {"Ba 5p": {"electrons_per_atom": 6.0, "centre_eV": -13.96, "lower_mark_eV": -14.2, "upper_mark_eV": -13.8}, "In 5s": {"electrons_per_atom": 1.4, "centre_eV": -5.13, "lower_mark_eV": -6.9, "upper_mark_eV": -2.9}, "In 5p": {"electrons_per_atom": 2.7, "centre_eV": -1.4, "lower_mark_eV": -5.8, "upper_mark_eV": -0.2}, "Ga 4s": {"electrons_per_atom": 1.5, "centre_eV": -5.64, "lower_mark_eV": -7.0, "upper_mark_eV": -2.9}, "Ga 4p": {"electrons_per_atom": 2.8, "centre_eV": -1.25, "lower_mark_eV": -4.5, "upper_mark_eV": -0.2}}, "states_at_the_fermi_level_per_eV_per_atom": 0.7, "mean_states_per_eV_per_atom_in_ranges_from_the_fermi_level": {"−1.5 to 0 eV": 0.77, "−0.3 to 0 eV": 0.75, "0 to 0.3 eV": 0.72, "0 to 1.5 eV": 0.75}, "shares_at_the_fermi_level_percent": {"Ga 4p": 29, "In 5p": 27, "Ba 5d": 20, "Sr 4d": 17, "Ga 4s": 1, "In 5s": 1, "the rest": 6}, "states_at_the_fermi_level_per_eV_per_atom_of_its_element": {"Ba 5d": 0.55, "Sr 4d": 0.47, "In 5s": 0.018, "In 5p": 0.76, "Ga 4s": 0.022, "Ga 4p": 0.82}}, "structure": {"cell": {"a": 4.796, "b": 4.598, "c": 13.053}, "sites": [["Ba", "2a", 0, 0, 0], ["Sr", "2b", 0.5, 0, 0.289], ["In", "2b", 0.5, 0, 0.5926], ["Ga", "2a", 0, 0, 0.72]], "relaxed_in": "r²SCAN", "starting_structure": "a calculated one from the Alexandria database"}, "ground_state": {"method": "r²SCAN", "program": "our DFT code", "energy_above_hull_meV_per_atom": 71, "magnetic_order": "none"}, "notes_on_the_results": {"notes": ["Within 1.5 eV of the Fermi level the density of states, per eV and atom and averaged over about 0.1 eV, is highest (1.09) at +1.25 eV. Within 1.5 eV of the Fermi level it is lowest (0.48) at −1.35 eV."]}, "run_times": {"this_property": ["Our DFT code, r²SCAN single point with density of states, 2 runs (4 atoms, 8×8×8 k-mesh, 3,150-point k-mesh for the density of states): 27 to 30 s each on 16 vCPUs (AMD EPYC).", "Of these, the runs added for the analysis of the shells (methods run: r²SCAN) used 8.0 vCPU-minutes.", "Of these, the runs added for the analysis of the Fermi level (methods run: r²SCAN) used 7.2 vCPU-minutes.", "A calculation may also rest on runs that weren't added for it."]}}